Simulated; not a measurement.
{"material": "amorphous Sc₀.₇Be₀.₃O₀.₈₂N₀.₃₅ on GaN", "family": "amorphous insulators on GaN and silicon carbide", "design": {"channel": "GaN", "host": "Sc", "guest": "Be", "share": 0.3, "nitrogen": 0.3}, "what": "one periodic stack of amorphous Sc₀.₇Be₀.₃O₀.₈₂N₀.₃₅ and GaN(0001), with two interfaces", "formula": "Be18Ga120Sc41H18N143O54", "method": "Quenched from the melt with the learned potential PET-MAD, and partly relaxed in r²SCAN with the channel's inner planes held. The barriers use this stack's line-up, HSE06 edges for the channel, and dielectric-dependent PBE0 edges for the vibrating glass. The channel is two mirrored halves, whose backs are capped with hydrogen and face each other across a gap.", "check_against_measurements": {"summary": "Barriers for holes were compared with 18 photoemission values from three groups, mostly of simple oxides on GaN. A change of insulator within one group's values was 0.63 eV off, against 1.03 eV for predicting no change, but among the metal oxides alone it was hardly better than predicting no change. Barriers for electrons failed the same check (1.6 eV off, no better than no change), and oxynitrides, the interface's own dipole and the other properties are unchecked.", "properties": {"barrier for holes": {"bar": "missed, with an error in a change of 0.63 eV, where 0.5 was allowed and predicting no change gives 1.03", "least_change_taken_as_resolved": "0.65 eV"}}, "failed": {"barrier for electrons": "an error in a change of 1.63 eV, against a bar of 0.50 and 1.60 for predicting no change"}}, "known_limit": "Against 12 measured cases on GaN and SiC, ten of this method's conduction edges were within about 0.8 eV, as often high as low. MgO's was about 3 eV too low, and that of an oxide of Al and Ti 1.5 eV too high. So a change in the barrier for electrons between insulators was no better than predicting none.", "caveats": ["By our own rule, a cell is partly crystallised if its cations' strongest Bragg peak is over half a perfect crystal's. Glassy ones have 0.15 to 0.4 of it, and some lie between.", "The hybrid's gaps of these glasses can miss those of real films by about 2 eV either way. Silica's is 9.9 eV against a measured 8.9 (Afanas'ev and Stesmans, 2000), and MgO's barriers on GaN are 2.3 eV for holes and 0.1 for electrons, against a measured 1.2 and 2.8 (Supardan and colleagues, 2019)."], "quench_ps": 13.8, "partly_crystallised": false, "strongest_bragg_peak_of_the_cations": 0.181, "barriers_ev": {"electrons": 1.208, "holes": 0.005}, "r2scan_gap_at_one_k_point_ev": 1.971, "largest_force_left_ev_angstrom": 0.121, "structure_from_learned_potential": {"lattice_angstrom": [[9.567, 5.524, 0.0], [-9.567, 5.524, 0.0], [0.0, 0.0, 45.545]], "sites_fractional": [["Ga", 0.9885, 0.499, 0.6157], ["Ga", 0.1573, 0.8331, 0.6172], ["Ga", 0.0029, 0.0102, 0.6218], ["Ga", 0.1609, 0.3399, 0.6145], ["Ga", 0.3264, 0.6702, 0.6163], ["Ga", 0.3324, 0.174, 0.6131], ["Ga", 0.4929, 0.5025, 0.6152], ["Ga", 0.6623, 0.8354, 0.616], ["Ga", 0.4961, 0.002, 0.6142], ["Ga", 0.6611, 0.34, 0.6134], ["Ga", 0.8254, 0.6731, 0.616], ["Ga", 0.8272, 0.1653, 0.6176], ["N", 0.1591, 0.6669, 0.6029], ["N", 0.3253, 0.999, 0.6025], ["N", 0.1632, 0.1725, 0.6025], ["N", 0.3269, 0.5061, 0.6013], ["N", 0.4935, 0.8343, 0.6017], ["N", 0.4959, 0.3383, 0.5994], ["N", 0.6602, 0.6696, 0.601], ["N", 0.8341, 0.003, 0.6035], ["N", 0.6642, 0.1698, 0.6025], ["N", 0.8285, 0.5063, 0.6005], ["N", 0.9975, 0.8429, 0.603], ["N", 0.9892, 0.3332, 0.6022], ["Ga", 0.1659, 0.6668, 0.5594], ["Ga", 0.3316, 0.999, 0.559], ["Ga", 0.1648, 0.1663, 0.5593], ["Ga", 0.333, 0.501, 0.5587], ["Ga", 0.4994, 0.8327, 0.5589], ["Ga", 0.4998, 0.3344, 0.5577], ["Ga", 0.6663, 0.6669, 0.5588], ["Ga", 0.8346, 0.0004, 0.5602], ["Ga", 0.6674, 0.1672, 0.5591], ["Ga", 0.8331, 0.5015, 0.5585], ["Ga", 0.9997, 0.8354, 0.56], ["Ga", 0.9979, 0.3331, 0.5591], ["N", 0.0, 0.5, 0.545], ["N", 0.1667, 0.8333, 0.545], ["N", 0.0, 0.0, 0.545], ["N", 0.1667, 0.3333, 0.545], ["N", 0.3333, 0.6667, 0.545], ["N", 0.3333, 0.1667, 0.545], ["N", 0.5, 0.5, 0.545], ["N", 0.6667, 0.8333, 0.545], ["N", 0.5, 0.0, 0.545], ["N", 0.6667, 0.3333, 0.545], ["N", 0.8333, 0.6667, 0.545], ["N", 0.8333, 0.1667, 0.545], ["Ga", 0.0, 0.5, 0.502], ["Ga", 0.1667, 0.8333, 0.502], ["Ga", 0.0, 0.0, 0.502], ["Ga", 0.1667, 0.3333, 0.502], ["Ga", 0.3333, 0.6667, 0.502], ["Ga", 0.3333, 0.1667, 0.502], ["Ga", 0.5, 0.5, 0.502], ["Ga", 0.6667, 0.8333, 0.502], ["Ga", 0.5, 0.0, 0.502], ["Ga", 0.6667, 0.3333, 0.502], ["Ga", 0.8333, 0.6667, 0.502], ["Ga", 0.8333, 0.1667, 0.502], ["N", 0.1667, 0.6667, 0.4879], ["N", 0.3333, 1.0, 0.4879], ["N", 0.1667, 0.1667, 0.4879], ["N", 0.3333, 0.5, 0.4879], ["N", 0.5, 0.8333, 0.4879], ["N", 0.5, 0.3333, 0.4879], ["N", 0.6667, 0.6667, 0.4879], ["N", 0.8333, 1.0, 0.4879], ["N", 0.6667, 0.1667, 0.4879], ["N", 0.8333, 0.5, 0.4879], ["N", 0.0, 0.8333, 0.4879], ["N", 1.0, 0.3333, 0.4879], ["Ga", 0.1667, 0.6667, 0.445], ["Ga", 0.3333, 1.0, 0.445], ["Ga", 0.1667, 0.1667, 0.445], ["Ga", 0.3333, 0.5, 0.445], ["Ga", 0.5, 0.8333, 0.445], ["Ga", 0.5, 0.3333, 0.445], ["Ga", 0.6667, 0.6667, 0.445], ["Ga", 0.8333, 1.0, 0.445], ["Ga", 0.6667, 0.1667, 0.445], ["Ga", 0.8333, 0.5, 0.445], ["Ga", 0.0, 0.8333, 0.445], ["Ga", 1.0, 0.3333, 0.445], ["N", 0.0, 0.5, 0.4309], ["N", 0.1667, 0.8333, 0.4309], ["N", 0.0, 0.0, 0.4309], ["N", 0.1667, 0.3333, 0.4309], ["N", 0.3333, 0.6667, 0.4309], ["N", 0.3333, 0.1667, 0.4309], ["N", 0.5, 0.5, 0.4309], ["N", 0.6667, 0.8333, 0.4309], ["N", 0.5, 0.0, 0.4309], ["N", 0.6667, 0.3333, 0.4309], ["N", 0.8333, 0.6667, 0.4309], ["N", 0.8333, 0.1667, 0.4309], ["Ga", 0.0, 0.5, 0.3879], ["Ga", 0.1667, 0.8333, 0.3879], ["Ga", 0.0, 0.0, 0.3879], ["Ga", 0.1667, 0.3333, 0.3879], ["Ga", 0.3333, 0.6667, 0.3879], ["Ga", 0.3333, 0.1667, 0.3879], ["Ga", 0.5, 0.5, 0.3879], ["Ga", 0.6667, 0.8333, 0.3879], ["Ga", 0.5, 0.0, 0.3879], ["Ga", 0.6667, 0.3333, 0.3879], ["Ga", 0.8333, 0.6667, 0.3879], ["Ga", 0.8333, 0.1667, 0.3879], ["N", 0.1667, 0.6667, 0.3739], ["N", 0.3333, 1.0, 0.3739], ["N", 0.1667, 0.1667, 0.3739], ["N", 0.3333, 0.5, 0.3739], ["N", 0.5, 0.8333, 0.3739], ["N", 0.5, 0.3333, 0.3739], ["N", 0.6667, 0.6667, 0.3739], ["N", 0.8333, 1.0, 0.3739], ["N", 0.6667, 0.1667, 0.3739], ["N", 0.8333, 0.5, 0.3739], ["N", 0.0, 0.8333, 0.3739], ["N", 1.0, 0.3333, 0.3739], ["H", 0.3333, 1.0, 0.3515], ["H", 0.1667, 0.1667, 0.3515], ["H", 0.3333, 0.5, 0.3515], ["H", 0.5, 0.8333, 0.3515], ["H", 0.6667, 0.6667, 0.3515], ["H", 0.6667, 0.1667, 0.3515], ["H", 0.8333, 0.5, 0.3515], ["H", 0.0, 0.8333, 0.3515], ["H", 1.0, 0.3333, 0.3515], ["Ga", 0.0062, 0.5014, 0.9958], ["Ga", 0.1695, 0.8333, 0.0027], ["Ga", 0.0103, 0.0046, 0.001], ["Ga", 0.1791, 0.3421, 0.9963], ["Ga", 0.3408, 0.6711, 0.0085], ["Ga", 0.3396, 0.169, 0.0037], ["Ga", 0.5105, 0.5069, 0.0003], ["Ga", 0.6759, 0.8355, 0.0008], ["Ga", 0.5066, 0.9993, 0.9978], ["Ga", 0.6768, 0.3358, 0.0007], ["Ga", 0.8391, 0.6697, 0.9959], ["Ga", 0.8438, 0.1712, 0.0003], ["N", 0.17, 0.6655, 0.0143], ["N", 0.3394, 0.0, 0.0148], ["N", 0.1731, 0.1742, 0.0141], ["N", 0.3421, 0.5036, 0.0142], ["N", 0.5085, 0.8367, 0.0154], ["N", 0.5086, 0.3385, 0.0142], ["N", 0.6759, 0.6685, 0.0144], ["N", 0.8426, 0.0042, 0.0144], ["N", 0.6726, 0.1661, 0.0132], ["N", 0.8433, 0.5058, 0.0129], ["N", 0.0022, 0.8341, 0.0141], ["N", 0.0112, 0.34, 0.0129], ["Ga", 0.1645, 0.6653, 0.0579], ["Ga", 0.3346, 0.9998, 0.0574], ["Ga", 0.1666, 0.1679, 0.0571], ["Ga", 0.3338, 0.4977, 0.0578], ["Ga", 0.5031, 0.8361, 0.0582], ["Ga", 0.502, 0.3347, 0.0573], ["Ga", 0.6686, 0.6669, 0.0568], ["Ga", 0.8347, 0.001, 0.0572], ["Ga", 0.6675, 0.1664, 0.0566], ["Ga", 0.8354, 0.5019, 0.056], ["Ga", 0.9985, 0.8327, 0.0569], ["Ga", 0.002, 0.335, 0.0559], ["N", 0.0, 0.5, 0.0711], ["N", 0.1667, 0.8333, 0.0711], ["N", 0.0, 0.0, 0.0711], ["N", 0.1667, 0.3333, 0.0711], ["N", 0.3333, 0.6667, 0.0711], ["N", 0.3333, 0.1667, 0.0711], ["N", 0.5, 0.5, 0.0711], ["N", 0.6667, 0.8333, 0.0711], ["N", 0.5, 0.0, 0.0711], ["N", 0.6667, 0.3333, 0.0711], ["N", 0.8333, 0.6667, 0.0711], ["N", 0.8333, 0.1667, 0.0711], ["Ga", 0.0, 0.5, 0.114], ["Ga", 0.1667, 0.8333, 0.114], ["Ga", 0.0, 0.0, 0.114], ["Ga", 0.1667, 0.3333, 0.114], ["Ga", 0.3333, 0.6667, 0.114], ["Ga", 0.3333, 0.1667, 0.114], ["Ga", 0.5, 0.5, 0.114], ["Ga", 0.6667, 0.8333, 0.114], ["Ga", 0.5, 0.0, 0.114], ["Ga", 0.6667, 0.3333, 0.114], ["Ga", 0.8333, 0.6667, 0.114], ["Ga", 0.8333, 0.1667, 0.114], ["N", 0.1667, 0.6667, 0.1281], ["N", 0.3333, 1.0, 0.1281], ["N", 0.1667, 0.1667, 0.1281], ["N", 0.3333, 0.5, 0.1281], ["N", 0.5, 0.8333, 0.1281], ["N", 0.5, 0.3333, 0.1281], ["N", 0.6667, 0.6667, 0.1281], ["N", 0.8333, 1.0, 0.1281], ["N", 0.6667, 0.1667, 0.1281], ["N", 0.8333, 0.5, 0.1281], ["N", 0.0, 0.8333, 0.1281], ["N", 1.0, 0.3333, 0.1281], ["Ga", 0.1667, 0.6667, 0.1711], ["Ga", 0.3333, 1.0, 0.1711], ["Ga", 0.1667, 0.1667, 0.1711], ["Ga", 0.3333, 0.5, 0.1711], ["Ga", 0.5, 0.8333, 0.1711], ["Ga", 0.5, 0.3333, 0.1711], ["Ga", 0.6667, 0.6667, 0.1711], ["Ga", 0.8333, 1.0, 0.1711], ["Ga", 0.6667, 0.1667, 0.1711], ["Ga", 0.8333, 0.5, 0.1711], ["Ga", 0.0, 0.8333, 0.1711], ["Ga", 1.0, 0.3333, 0.1711], ["N", 0.0, 0.5, 0.1851], ["N", 0.1667, 0.8333, 0.1851], ["N", 0.0, 0.0, 0.1851], ["N", 0.1667, 0.3333, 0.1851], ["N", 0.3333, 0.6667, 0.1851], ["N", 0.3333, 0.1667, 0.1851], ["N", 0.5, 0.5, 0.1851], ["N", 0.6667, 0.8333, 0.1851], ["N", 0.5, 0.0, 0.1851], ["N", 0.6667, 0.3333, 0.1851], ["N", 0.8333, 0.6667, 0.1851], ["N", 0.8333, 0.1667, 0.1851], ["Ga", 0.0, 0.5, 0.2281], ["Ga", 0.1667, 0.8333, 0.2281], ["Ga", 0.0, 0.0, 0.2281], ["Ga", 0.1667, 0.3333, 0.2281], ["Ga", 0.3333, 0.6667, 0.2281], ["Ga", 0.3333, 0.1667, 0.2281], ["Ga", 0.5, 0.5, 0.2281], ["Ga", 0.6667, 0.8333, 0.2281], ["Ga", 0.5, 0.0, 0.2281], ["Ga", 0.6667, 0.3333, 0.2281], ["Ga", 0.8333, 0.6667, 0.2281], ["Ga", 0.8333, 0.1667, 0.2281], ["N", 0.1667, 0.6667, 0.2421], ["N", 0.3333, 1.0, 0.2421], ["N", 0.1667, 0.1667, 0.2421], ["N", 0.3333, 0.5, 0.2421], ["N", 0.5, 0.8333, 0.2421], ["N", 0.5, 0.3333, 0.2421], ["N", 0.6667, 0.6667, 0.2421], ["N", 0.8333, 1.0, 0.2421], ["N", 0.6667, 0.1667, 0.2421], ["N", 0.8333, 0.5, 0.2421], ["N", 0.0, 0.8333, 0.2421], ["N", 1.0, 0.3333, 0.2421], ["H", 0.3333, 1.0, 0.2645], ["H", 0.1667, 0.1667, 0.2645], ["H", 0.3333, 0.5, 0.2645], ["H", 0.5, 0.8333, 0.2645], ["H", 0.6667, 0.6667, 0.2645], ["H", 0.6667, 0.1667, 0.2645], ["H", 0.8333, 0.5, 0.2645], ["H", 0.0, 0.8333, 0.2645], ["H", 1.0, 0.3333, 0.2645], ["Sc", 0.8634, 0.3506, 0.8209], ["Be", 0.4239, 0.0095, 0.7187], ["N", 0.2144, 0.28, 0.8147], ["Sc", 0.6502, 0.6641, 0.6754], ["O", 0.3024, 0.0018, 0.8363], ["O", 0.6339, 0.4705, 0.7447], ["Be", 0.273, 0.3269, 0.7818], ["Sc", 0.4355, 0.9491, 0.7691], ["O", 0.2523, 0.7229, 0.8595], ["O", 0.4095, 0.5973, 0.8259], ["O", 0.9282, 0.4999, 0.7551], ["O", 0.1055, 0.9792, 0.7192], ["N", 0.8338, 0.6823, 0.6579], ["Sc", 0.2721, 0.1076, 0.803], ["Sc", 0.1617, 0.6763, 0.93], ["Sc", 0.5174, 0.3401, 0.9407], ["Be", 0.9047, 0.5283, 0.7227], ["Sc", 0.5855, 0.3132, 0.8759], ["N", 0.8338, 0.6755, 0.953], ["O", 0.0308, 0.0098, 0.9586], ["O", 0.671, 0.9772, 0.7038], ["Be", 0.0781, 0.9378, 0.8426], ["Sc", 0.3283, 0.6548, 0.7465], ["O", 0.3644, 0.0628, 0.6963], ["N", 0.0512, 0.7854, 0.85], ["O", 0.9235, 0.7904, 0.7708], ["N", 0.1797, 0.6261, 0.7858], ["O", 0.8889, 0.2958, 0.898], ["O", 0.8785, 0.1726, 0.9599], ["Sc", 0.9649, 0.1323, 0.8186], ["O", 0.1367, 0.0616, 0.8658], ["N", 0.0139, 0.5057, 0.9537], ["Sc", 0.2355, 0.1363, 0.6912], ["N", 0.6564, 0.4567, 0.9078], ["Be", 0.9983, 0.258, 0.8761], ["O", 0.4372, 0.8735, 0.8106], ["Be", 0.7419, 0.9897, 0.6721], ["O", 0.0053, 0.6874, 0.7126], ["O", 0.1158, 0.7899, 0.6584], ["N", 0.2127, 0.3645, 0.9547], ["Sc", 0.3161, 0.4966, 0.6777], ["O", 0.5011, 0.353, 0.7006], ["Sc", 0.9622, 0.8544, 0.6868], ["O", 0.9484, 0.5082, 0.6561], ["Sc", 0.485, 0.8423, 0.6792], ["O", 0.0094, 0.5867, 0.8938], ["O", 0.2358, 0.9259, 0.7788], ["Sc", 0.4201, 0.4274, 0.7314], ["Sc", 0.6512, 0.8169, 0.7316], ["O", 0.7963, 0.4056, 0.8591], ["Sc", 0.8702, 0.6124, 0.8493], ["N", 0.4788, 0.6353, 0.7137], ["O", 0.2373, 0.3137, 0.7044], ["N", 0.6027, 0.687, 0.9096], ["Sc", 0.1947, 0.1889, 0.9352], ["O", 0.8095, 0.9486, 0.7969], ["Sc", 0.5413, 0.8465, 0.9335], ["Be", 0.9159, 0.8965, 0.792], ["Be", 0.6731, 0.6843, 0.9447], ["Be", 0.9453, 0.4309, 0.876], ["O", 0.6386, 0.417, 0.8021], ["O", 0.6496, 0.3533, 0.6536], ["Be", 0.1271, 0.7418, 0.8765], ["N", 0.6829, 0.8315, 0.9601], ["N", 0.5554, 0.119, 0.7404], ["Sc", 0.8459, 0.9978, 0.9399], ["Sc", 0.1779, 0.6979, 0.6928], ["N", 0.0921, 0.2274, 0.9016], ["Sc", 0.008, 0.841, 0.934], ["Be", 0.0172, 0.5738, 0.7829], ["Sc", 0.732, 0.1917, 0.7139], ["O", 0.5233, 0.8117, 0.7647], ["N", 0.0303, 0.383, 0.8488], ["Be", 0.7918, 0.4235, 0.6702], ["O", 0.3738, 0.191, 0.6531], ["Sc", 0.8292, 0.4981, 0.9342], ["O", 0.5259, 0.5202, 0.9586], ["Be", 0.0113, 0.0661, 0.8839], ["Sc", 0.7387, 0.8458, 0.8792], ["Sc", 0.2973, 0.0329, 0.8802], ["Sc", 0.2653, 0.2883, 0.868], ["Sc", 0.5507, 0.2758, 0.7676], ["O", 0.9234, 0.9224, 0.9052], ["N", 0.365, 0.2137, 0.9066], ["O", 0.267, 0.4409, 0.7624], ["N", 0.648, 0.8385, 0.6572], ["Sc", 0.7394, 0.1183, 0.875], ["N", 0.8972, 0.0806, 0.8618], ["Sc", 0.2123, 0.7852, 0.8195], ["O", 0.3603, 0.2659, 0.7667], ["N", 0.4768, 0.4885, 0.656], ["Sc", 0.5952, 0.809, 0.8069], ["O", 0.7853, 0.786, 0.7099], ["Be", 0.6416, 0.5815, 0.8929], ["O", 0.7228, 0.1519, 0.8296], ["O", 0.1602, 0.8249, 0.9619], ["Sc", 0.1843, 0.46, 0.814], ["O", 0.4766, 0.1281, 0.7966], ["O", 0.5919, 0.8502, 0.8535], ["O", 0.9838, 0.3098, 0.7904], ["Sc", 0.7663, 0.5871, 0.7778], ["O", 0.345, 0.4859, 0.8831], ["O", 0.1426, 0.3676, 0.6542], ["O", 0.3421, 0.6781, 0.9238], ["O", 0.1685, 0.5381, 0.716], ["Sc", 0.0184, 0.2184, 0.6814], ["O", 0.4521, 0.3259, 0.8492], ["Sc", 0.5377, 0.505, 0.8251], ["Be", 0.4221, 0.0895, 0.6659], ["O", 0.9318, 0.2376, 0.7213], ["Sc", 0.049, 0.3915, 0.749], ["N", 0.4833, 0.9649, 0.9574], ["O", 0.0486, 0.9889, 0.8119], ["O", 0.6807, 0.3442, 0.96], ["O", 0.3454, 0.1678, 0.9631], ["N", 0.3393, 0.8346, 0.7223], ["Sc", 0.0178, 0.3301, 0.9353], ["Be", 0.6458, 0.4069, 0.7144], ["Be", 0.9626, 0.6555, 0.6589], ["Sc", 0.3835, 0.523, 0.9261], ["Sc", 0.4018, 0.6763, 0.8653], ["O", 0.7036, 0.9809, 0.9081], ["N", 0.0371, 0.0485, 0.6645], ["O", 0.5324, 0.1058, 0.8759], ["O", 0.6479, 0.6604, 0.7952], ["N", 0.7808, 0.3996, 0.7049], ["N", 0.1968, 0.8643, 0.9074], ["Be", 0.5055, 0.3549, 0.6652], ["O", 0.8258, 0.1449, 0.6603], ["O", 0.6946, 0.6308, 0.8588], ["Sc", 0.5117, 0.0488, 0.8321], ["Sc", 0.3328, 0.9938, 0.9436], ["Sc", 0.0939, 0.8399, 0.7464], ["O", 0.3164, 0.6759, 0.6597], ["O", 0.9157, 0.5641, 0.8081], ["O", 0.4843, 0.0003, 0.6553]]}, "structure_after_r2scan": {"lattice_angstrom": [[9.567, 5.524, 0.0], [-9.567, 5.524, 0.0], [0.0, 0.0, 45.545]], "sites_fractional": [["Ga", 0.987, 0.4949, 0.616], ["Ga", 0.1555, 0.8283, 0.6175], ["Ga", 0.0024, 0.0061, 0.622], ["Ga", 0.1596, 0.3362, 0.6148], ["Ga", 0.325, 0.6662, 0.6164], ["Ga", 0.3312, 0.17, 0.6134], ["Ga", 0.4918, 0.4985, 0.6152], ["Ga", 0.6606, 0.8315, 0.6161], ["Ga", 0.4952, 0.9988, 0.6139], ["Ga", 0.6603, 0.3363, 0.6136], ["Ga", 0.8246, 0.6693, 0.6163], ["Ga", 0.8262, 0.1607, 0.6181], ["N", 0.1577, 0.6629, 0.603], ["N", 0.324, 0.9954, 0.6025], ["N", 0.1628, 0.1696, 0.6027], ["N", 0.3255, 0.5026, 0.6014], ["N", 0.4919, 0.8307, 0.6016], ["N", 0.495, 0.3343, 0.5995], ["N", 0.6594, 0.6662, 0.6011], ["N", 0.8332, 0.9996, 0.6036], ["N", 0.6641, 0.1667, 0.6025], ["N", 0.8276, 0.5029, 0.6007], ["N", 0.9966, 0.839, 0.6031], ["N", 0.9879, 0.3294, 0.6024], ["Ga", 0.1657, 0.6664, 0.5595], ["Ga", 0.3313, 0.9986, 0.5591], ["Ga", 0.1648, 0.1661, 0.5595], ["Ga", 0.3328, 0.5007, 0.5589], ["Ga", 0.4991, 0.8322, 0.5589], ["Ga", 0.4998, 0.3341, 0.5579], ["Ga", 0.6663, 0.6666, 0.559], ["Ga", 0.8346, 0.0001, 0.5603], ["Ga", 0.6676, 0.167, 0.5592], ["Ga", 0.833, 0.5012, 0.5587], ["Ga", 0.9996, 0.8351, 0.5602], ["Ga", 0.9976, 0.3326, 0.5593], ["N", 0.0, 0.5, 0.545], ["N", 0.1667, 0.8333, 0.545], ["N", 0.0, 0.0, 0.545], ["N", 0.1667, 0.3333, 0.545], ["N", 0.3333, 0.6667, 0.545], ["N", 0.3333, 0.1667, 0.545], ["N", 0.5, 0.5, 0.545], ["N", 0.6667, 0.8333, 0.545], ["N", 0.5, 0.0, 0.545], ["N", 0.6667, 0.3333, 0.545], ["N", 0.8333, 0.6667, 0.545], ["N", 0.8333, 0.1667, 0.545], ["Ga", 0.0, 0.5, 0.502], ["Ga", 0.1667, 0.8333, 0.502], ["Ga", 0.0, 0.0, 0.502], ["Ga", 0.1667, 0.3333, 0.502], ["Ga", 0.3333, 0.6667, 0.502], ["Ga", 0.3333, 0.1667, 0.502], ["Ga", 0.5, 0.5, 0.502], ["Ga", 0.6667, 0.8333, 0.502], ["Ga", 0.5, 0.0, 0.502], ["Ga", 0.6667, 0.3333, 0.502], ["Ga", 0.8333, 0.6667, 0.502], ["Ga", 0.8333, 0.1667, 0.502], ["N", 0.1667, 0.6667, 0.4879], ["N", 0.3333, 1.0, 0.4879], ["N", 0.1667, 0.1667, 0.4879], ["N", 0.3333, 0.5, 0.4879], ["N", 0.5, 0.8333, 0.4879], ["N", 0.5, 0.3333, 0.4879], ["N", 0.6667, 0.6667, 0.4879], ["N", 0.8333, 1.0, 0.4879], ["N", 0.6667, 0.1667, 0.4879], ["N", 0.8333, 0.5, 0.4879], ["N", 0.0, 0.8333, 0.4879], ["N", 1.0, 0.3333, 0.4879], ["Ga", 0.1667, 0.6667, 0.445], ["Ga", 0.3333, 1.0, 0.445], ["Ga", 0.1667, 0.1667, 0.445], ["Ga", 0.3333, 0.5, 0.445], ["Ga", 0.5, 0.8333, 0.445], ["Ga", 0.5, 0.3333, 0.445], ["Ga", 0.6667, 0.6667, 0.445], ["Ga", 0.8333, 1.0, 0.445], ["Ga", 0.6667, 0.1667, 0.445], ["Ga", 0.8333, 0.5, 0.445], ["Ga", 0.0, 0.8333, 0.445], ["Ga", 1.0, 0.3333, 0.445], ["N", 0.0, 0.5, 0.4309], ["N", 0.1667, 0.8333, 0.4309], ["N", 0.0, 0.0, 0.4309], ["N", 0.1667, 0.3333, 0.4309], ["N", 0.3333, 0.6667, 0.4309], ["N", 0.3333, 0.1667, 0.4309], ["N", 0.5, 0.5, 0.4309], ["N", 0.6667, 0.8333, 0.4309], ["N", 0.5, 0.0, 0.4309], ["N", 0.6667, 0.3333, 0.4309], ["N", 0.8333, 0.6667, 0.4309], ["N", 0.8333, 0.1667, 0.4309], ["Ga", 0.0, 0.5, 0.3879], ["Ga", 0.1667, 0.8333, 0.3879], ["Ga", 0.0, 0.0, 0.3879], ["Ga", 0.1667, 0.3333, 0.3879], ["Ga", 0.3333, 0.6667, 0.3879], ["Ga", 0.3333, 0.1667, 0.3879], ["Ga", 0.5, 0.5, 0.3879], ["Ga", 0.6667, 0.8333, 0.3879], ["Ga", 0.5, 0.0, 0.3879], ["Ga", 0.6667, 0.3333, 0.3879], ["Ga", 0.8333, 0.6667, 0.3879], ["Ga", 0.8333, 0.1667, 0.3879], ["N", 0.1667, 0.6667, 0.3739], ["N", 0.3333, 1.0, 0.3739], ["N", 0.1667, 0.1667, 0.3739], ["N", 0.3333, 0.5, 0.3739], ["N", 0.5, 0.8333, 0.3739], ["N", 0.5, 0.3333, 0.3739], ["N", 0.6667, 0.6667, 0.3739], ["N", 0.8333, 1.0, 0.3739], ["N", 0.6667, 0.1667, 0.3739], ["N", 0.8333, 0.5, 0.3739], ["N", 0.0, 0.8333, 0.3739], ["N", 1.0, 0.3333, 0.3739], ["H", 0.3333, 1.0, 0.3515], ["H", 0.1667, 0.1667, 0.3515], ["H", 0.3333, 0.5, 0.3515], ["H", 0.5, 0.8333, 0.3515], ["H", 0.6667, 0.6667, 0.3515], ["H", 0.6667, 0.1667, 0.3515], ["H", 0.8333, 0.5, 0.3515], ["H", 0.0, 0.8333, 0.3515], ["H", 1.0, 0.3333, 0.3515], ["Ga", 0.0044, 0.4978, 0.9958], ["Ga", 0.1685, 0.8313, 0.0026], ["Ga", 0.0082, 0.0013, 0.0008], ["Ga", 0.1781, 0.3386, 0.9962], ["Ga", 0.3399, 0.6695, 0.0076], ["Ga", 0.3379, 0.1656, 0.0038], ["Ga", 0.509, 0.5043, 0.0002], ["Ga", 0.675, 0.8327, 0.0], ["Ga", 0.5055, 0.997, 0.9974], ["Ga", 0.6753, 0.3328, 0.0008], ["Ga", 0.8368, 0.6656, 0.9957], ["Ga", 0.843, 0.1682, 0.0], ["N", 0.1691, 0.6634, 0.0141], ["N", 0.3386, 0.9974, 0.0149], ["N", 0.1715, 0.1706, 0.0142], ["N", 0.341, 0.5019, 0.014], ["N", 0.5083, 0.8348, 0.015], ["N", 0.5072, 0.3359, 0.0142], ["N", 0.6745, 0.666, 0.0143], ["N", 0.8411, 0.0013, 0.0144], ["N", 0.6723, 0.1638, 0.0133], ["N", 0.8417, 0.5028, 0.0129], ["N", 0.0008, 0.8314, 0.014], ["N", 0.0101, 0.3368, 0.0129], ["Ga", 0.1645, 0.6651, 0.0576], ["Ga", 0.3346, 0.9994, 0.0573], ["Ga", 0.1662, 0.1675, 0.0569], ["Ga", 0.3338, 0.4978, 0.0574], ["Ga", 0.503, 0.8358, 0.0577], ["Ga", 0.5018, 0.3345, 0.0571], ["Ga", 0.6686, 0.6667, 0.0566], ["Ga", 0.8345, 0.0005, 0.0569], ["Ga", 0.6674, 0.166, 0.0564], ["Ga", 0.8352, 0.5017, 0.0558], ["Ga", 0.9982, 0.8323, 0.0567], ["Ga", 0.0018, 0.3345, 0.0558], ["N", 0.0, 0.5, 0.0711], ["N", 0.1667, 0.8333, 0.0711], ["N", 0.0, 0.0, 0.0711], ["N", 0.1667, 0.3333, 0.0711], ["N", 0.3333, 0.6667, 0.0711], ["N", 0.3333, 0.1667, 0.0711], ["N", 0.5, 0.5, 0.0711], ["N", 0.6667, 0.8333, 0.0711], ["N", 0.5, 0.0, 0.0711], ["N", 0.6667, 0.3333, 0.0711], ["N", 0.8333, 0.6667, 0.0711], ["N", 0.8333, 0.1667, 0.0711], ["Ga", 0.0, 0.5, 0.114], ["Ga", 0.1667, 0.8333, 0.114], ["Ga", 0.0, 0.0, 0.114], ["Ga", 0.1667, 0.3333, 0.114], ["Ga", 0.3333, 0.6667, 0.114], ["Ga", 0.3333, 0.1667, 0.114], ["Ga", 0.5, 0.5, 0.114], ["Ga", 0.6667, 0.8333, 0.114], ["Ga", 0.5, 0.0, 0.114], ["Ga", 0.6667, 0.3333, 0.114], ["Ga", 0.8333, 0.6667, 0.114], ["Ga", 0.8333, 0.1667, 0.114], ["N", 0.1667, 0.6667, 0.1281], ["N", 0.3333, 1.0, 0.1281], ["N", 0.1667, 0.1667, 0.1281], ["N", 0.3333, 0.5, 0.1281], ["N", 0.5, 0.8333, 0.1281], ["N", 0.5, 0.3333, 0.1281], ["N", 0.6667, 0.6667, 0.1281], ["N", 0.8333, 1.0, 0.1281], ["N", 0.6667, 0.1667, 0.1281], ["N", 0.8333, 0.5, 0.1281], ["N", 0.0, 0.8333, 0.1281], ["N", 1.0, 0.3333, 0.1281], ["Ga", 0.1667, 0.6667, 0.1711], ["Ga", 0.3333, 1.0, 0.1711], ["Ga", 0.1667, 0.1667, 0.1711], ["Ga", 0.3333, 0.5, 0.1711], ["Ga", 0.5, 0.8333, 0.1711], ["Ga", 0.5, 0.3333, 0.1711], ["Ga", 0.6667, 0.6667, 0.1711], ["Ga", 0.8333, 1.0, 0.1711], ["Ga", 0.6667, 0.1667, 0.1711], ["Ga", 0.8333, 0.5, 0.1711], ["Ga", 0.0, 0.8333, 0.1711], ["Ga", 1.0, 0.3333, 0.1711], ["N", 0.0, 0.5, 0.1851], ["N", 0.1667, 0.8333, 0.1851], ["N", 0.0, 0.0, 0.1851], ["N", 0.1667, 0.3333, 0.1851], ["N", 0.3333, 0.6667, 0.1851], ["N", 0.3333, 0.1667, 0.1851], ["N", 0.5, 0.5, 0.1851], ["N", 0.6667, 0.8333, 0.1851], ["N", 0.5, 0.0, 0.1851], ["N", 0.6667, 0.3333, 0.1851], ["N", 0.8333, 0.6667, 0.1851], ["N", 0.8333, 0.1667, 0.1851], ["Ga", 0.0, 0.5, 0.2281], ["Ga", 0.1667, 0.8333, 0.2281], ["Ga", 0.0, 0.0, 0.2281], ["Ga", 0.1667, 0.3333, 0.2281], ["Ga", 0.3333, 0.6667, 0.2281], ["Ga", 0.3333, 0.1667, 0.2281], ["Ga", 0.5, 0.5, 0.2281], ["Ga", 0.6667, 0.8333, 0.2281], ["Ga", 0.5, 0.0, 0.2281], ["Ga", 0.6667, 0.3333, 0.2281], ["Ga", 0.8333, 0.6667, 0.2281], ["Ga", 0.8333, 0.1667, 0.2281], ["N", 0.1667, 0.6667, 0.2421], ["N", 0.3333, 1.0, 0.2421], ["N", 0.1667, 0.1667, 0.2421], ["N", 0.3333, 0.5, 0.2421], ["N", 0.5, 0.8333, 0.2421], ["N", 0.5, 0.3333, 0.2421], ["N", 0.6667, 0.6667, 0.2421], ["N", 0.8333, 1.0, 0.2421], ["N", 0.6667, 0.1667, 0.2421], ["N", 0.8333, 0.5, 0.2421], ["N", 0.0, 0.8333, 0.2421], ["N", 1.0, 0.3333, 0.2421], ["H", 0.3333, 1.0, 0.2645], ["H", 0.1667, 0.1667, 0.2645], ["H", 0.3333, 0.5, 0.2645], ["H", 0.5, 0.8333, 0.2645], ["H", 0.6667, 0.6667, 0.2645], ["H", 0.6667, 0.1667, 0.2645], ["H", 0.8333, 0.5, 0.2645], ["H", 0.0, 0.8333, 0.2645], ["H", 1.0, 0.3333, 0.2645], ["Sc", 0.8517, 0.333, 0.821], ["Be", 0.4173, 0.9962, 0.7197], ["N", 0.2008, 0.2595, 0.8146], ["Sc", 0.648, 0.6557, 0.6757], ["O", 0.2948, 0.9859, 0.836], ["O", 0.6277, 0.4555, 0.7454], ["Be", 0.2645, 0.3103, 0.782], ["Sc", 0.4264, 0.9321, 0.7695], ["O", 0.2454, 0.7069, 0.8601], ["O", 0.4026, 0.5739, 0.8256], ["O", 0.9218, 0.493, 0.7557], ["O", 0.108, 0.9653, 0.7189], ["N", 0.8308, 0.6749, 0.658], ["Sc", 0.263, 0.0906, 0.8031], ["Sc", 0.1587, 0.6692, 0.9307], ["Sc", 0.5137, 0.3325, 0.9415], ["Be", 0.8991, 0.5161, 0.7229], ["Sc", 0.5693, 0.2925, 0.8773], ["N", 0.829, 0.6657, 0.9529], ["O", 0.0262, 0.0024, 0.9587], ["O", 0.6649, 0.9649, 0.7039], ["Be", 0.0672, 0.9218, 0.8428], ["Sc", 0.319, 0.6393, 0.7474], ["O", 0.3721, 0.0575, 0.6965], ["N", 0.0457, 0.7716, 0.8507], ["O", 0.9198, 0.7747, 0.7702], ["N", 0.1745, 0.6094, 0.7855], ["O", 0.8841, 0.2793, 0.8986], ["O", 0.8779, 0.1663, 0.96], ["Sc", 0.9517, 0.1129, 0.8185], ["O", 0.1294, 0.0475, 0.8658], ["N", 0.0085, 0.4974, 0.954], ["Sc", 0.2357, 0.1247, 0.6914], ["N", 0.6499, 0.4447, 0.908], ["Be", 0.9898, 0.2408, 0.8766], ["O", 0.4278, 0.8547, 0.811], ["Be", 0.7394, 0.9805, 0.6724], ["O", 0.9976, 0.6721, 0.7115], ["O", 0.1123, 0.7815, 0.6585], ["N", 0.2104, 0.3559, 0.9548], ["Sc", 0.315, 0.4878, 0.6782], ["O", 0.4987, 0.3464, 0.7005], ["Sc", 0.9598, 0.8455, 0.6873], ["O", 0.9444, 0.5003, 0.6564], ["Sc", 0.4833, 0.8361, 0.6787], ["O", 0.9962, 0.5697, 0.8931], ["O", 0.2271, 0.9079, 0.7796], ["Sc", 0.4157, 0.4149, 0.7322], ["Sc", 0.6451, 0.804, 0.7322], ["O", 0.7832, 0.3797, 0.8601], ["Sc", 0.8672, 0.594, 0.8519], ["N", 0.4741, 0.6236, 0.7136], ["O", 0.2343, 0.3011, 0.7041], ["N", 0.5931, 0.6728, 0.9093], ["Sc", 0.1904, 0.179, 0.9353], ["O", 0.8018, 0.9308, 0.7956], ["Sc", 0.5369, 0.8391, 0.9337], ["Be", 0.9096, 0.8789, 0.7914], ["Be", 0.6684, 0.675, 0.9445], ["Be", 0.9348, 0.4103, 0.8761], ["O", 0.6404, 0.4002, 0.8028], ["O", 0.6472, 0.3455, 0.6537], ["Be", 0.1207, 0.7257, 0.8768], ["N", 0.6829, 0.8253, 0.9594], ["N", 0.5513, 0.1033, 0.7412], ["Sc", 0.8441, 0.9933, 0.9385], ["Sc", 0.1731, 0.685, 0.6929], ["N", 0.0831, 0.2095, 0.9023], ["Sc", 0.0028, 0.832, 0.9345], ["Be", 0.0123, 0.5585, 0.7837], ["Sc", 0.7265, 0.1778, 0.7141], ["O", 0.5139, 0.7946, 0.7649], ["N", 0.0197, 0.3648, 0.8492], ["Be", 0.7881, 0.4122, 0.6706], ["O", 0.3732, 0.1833, 0.6533], ["Sc", 0.8244, 0.4872, 0.934], ["O", 0.524, 0.5139, 0.9588], ["Be", 0.0046, 0.0505, 0.8841], ["Sc", 0.7327, 0.832, 0.8788], ["Sc", 0.287, 0.013, 0.8796], ["Sc", 0.2571, 0.2737, 0.8672], ["Sc", 0.5452, 0.2604, 0.7682], ["O", 0.9165, 0.9075, 0.9053], ["N", 0.3622, 0.195, 0.9069], ["O", 0.257, 0.4225, 0.7622], ["N", 0.6446, 0.8304, 0.6571], ["Sc", 0.7325, 0.1075, 0.8748], ["N", 0.8887, 0.0632, 0.862], ["Sc", 0.2031, 0.7685, 0.8197], ["O", 0.3556, 0.2534, 0.7674], ["N", 0.4751, 0.4811, 0.6559], ["Sc", 0.5898, 0.7917, 0.8064], ["O", 0.7818, 0.7796, 0.7097], ["Be", 0.6351, 0.5687, 0.8928], ["O", 0.7157, 0.1316, 0.8291], ["O", 0.1586, 0.8216, 0.9621], ["Sc", 0.1725, 0.4395, 0.8144], ["O", 0.4673, 0.1114, 0.7967], ["O", 0.5858, 0.8282, 0.8524], ["O", 0.9744, 0.2966, 0.7907], ["Sc", 0.7675, 0.5706, 0.7781], ["O", 0.3303, 0.4692, 0.8839], ["O", 0.1401, 0.3601, 0.6545], ["O", 0.3374, 0.6679, 0.928], ["O", 0.1622, 0.5248, 0.7161], ["Sc", 0.0191, 0.2117, 0.6822], ["O", 0.4444, 0.3133, 0.8495], ["Sc", 0.5392, 0.4918, 0.8252], ["Be", 0.4261, 0.085, 0.6661], ["O", 0.9267, 0.2253, 0.7218], ["Sc", 0.0432, 0.3788, 0.7495], ["N", 0.4816, 0.9617, 0.9571], ["O", 0.0375, 0.9699, 0.8123], ["O", 0.6769, 0.336, 0.9603], ["O", 0.3419, 0.16, 0.9635], ["N", 0.3248, 0.8214, 0.724], ["Sc", 0.0174, 0.3231, 0.9354], ["Be", 0.6402, 0.3929, 0.7151], ["Be", 0.9593, 0.6473, 0.6598], ["Sc", 0.3817, 0.5164, 0.9259], ["Sc", 0.3959, 0.659, 0.8639], ["O", 0.6962, 0.967, 0.9074], ["N", 0.0371, 0.0403, 0.6647], ["O", 0.5229, 0.0865, 0.8757], ["O", 0.6467, 0.6446, 0.7954], ["N", 0.7753, 0.3859, 0.7054], ["N", 0.1886, 0.8478, 0.9076], ["Be", 0.5038, 0.3481, 0.6652], ["O", 0.8247, 0.1358, 0.6607], ["O", 0.6919, 0.6168, 0.8592], ["Sc", 0.5033, 0.0318, 0.8319], ["Sc", 0.3312, 0.9897, 0.9427], ["Sc", 0.0927, 0.8225, 0.7462], ["O", 0.3147, 0.6681, 0.6598], ["O", 0.9157, 0.5501, 0.8098], ["O", 0.4856, 0.9946, 0.6549]]}, "definitions": "The barrier for holes is the channel's valence edge less the insulator's, and that for electrons is the insulator's conduction edge less the channel's. By our own rule, the glass's valence edge passes over one filled level for every 20 anions, which in oxides usually puts it 0.2 to 0.7 eV under the highest, and with nitrogen can put it further. Its conduction edge passes over up to as many empty levels that are spread over fewer than ten atoms.", "run_times": ["r²SCAN and HSE06 on the channel's crystal (4 atoms): 11 s on 16 vCPUs (Intel Xeon).", "melt, quench and vibrations of the glass with PET-MAD, 6 runs (124 atoms): 1,016 to 3,190 s each on 4 vCPUs (AMD EPYC, Intel Xeon).", "r²SCAN relaxation of the glass in the DFT code, 6 runs (124 atoms): 239 to 608 s each on 16 vCPUs (Intel Xeon).", "levels of the glass in the DFT code, once with HSE06 and twice with dielectric-dependent PBE0, 6 runs (124 atoms): 340 to 691 s each on 16 vCPUs (Intel Xeon).", "melt and quench of the insulator on the channel with PET-MAD, 10 runs (304 atoms): 1,452 to 1,900 s each on 16 vCPUs (AMD EPYC).", "r²SCAN relaxation of the stack in the DFT code, 10 runs (394 atoms): 352 to 1,134 s each on 16 vCPUs (Intel Xeon)."]}